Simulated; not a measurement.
{"formula": "Ba3MgPa2O9", "space_group": "P-3m1", "property": "refractive index and optical absorption", "method": {"name": "r²SCAN by independent particles, moved to HSE06's gap, without excitons, local fields, phonons or spin–orbit coupling", "program": "dft", "known_error": "In our tests on 54 crystals with direct gaps over 1.2 eV, it missed the refractive index measured below the gap by 3% on average, while Abbe numbers were about a quarter too high, and absorption near the edge was often only half the measured."}, "notes": ["If p, d or f levels of Pa form a band edge, spin–orbit coupling mixes them, which can brighten a weak or forbidden transition, though not one that parity forbids, and can shrink the spread between polarisations. r²SCAN misplaces the f levels of Pa, so the transitions from or to them are unreliable.", "The onsets share the error of HSE06's gap. In our three tests on gaps that end in an empty f level, HSE06 without spin–orbit coupling lay 0 to 1.1 eV above the measured optical gap.", "The remaining notes are on the crystal's structure and ground state.", "Few compounds of Pa have been made, so a missing competing phase is likelier than usual.", "Where empty 5f levels set the gap, that in r²SCAN can be far narrower than a hybrid functional's, and we haven't tested it against measurement.", "With spin–orbit coupling a gap in r²SCAN is usually too narrow, so it needn't be nearer the real one than the gap without."], "caution": "Some of these results are doubtful; see the notes after them.", "values": {"refractive_index_at_long_wavelengths": 1.95, "electronic_permittivity": 3.8, "refractive_index_at_589_nm": 1.98, "refractive_index_at_589_nm_by_polarisation": {"across c": 1.97, "along c": 1.99}, "birefringence_at_long_wavelengths": 0.015, "birefringence_at_589_nm": 0.017, "abbe_number": 43, "onset_of_direct_absorption_at_1_per_μm_eV": 5.62, "onset_above_band_gap_eV": 0.58, "onset_of_direct_absorption_at_10_per_μm_eV": 5.94, "direct_absorption_at_589_nm_per_μm": 0, "efficiency_of_an_ideal_solar_cell_0.5_μm_thick_by_direct_absorption_percent": 0.0}, "structure": {"cell": {"a": 6.074, "c": 7.519}, "sites": [["Ba", "1a", 0, 0, 0], ["Ba", "2d", "1/3", "2/3", 0.3501], ["Mg", "1b", 0, 0, 0.5], ["Pa", "2d", "1/3", "2/3", 0.8198], ["O", "3e", 0.5, 0, 0], ["O", "6i", 0.1656, 0.8344, 0.6634]], "relaxed_in": "r²SCAN", "starting_structure": "a calculated one from the Alexandria database"}, "ground_state": {"method": "r²SCAN", "program": "dft", "energy_above_hull_meV_per_atom": 11, "magnetic_order": "none"}, "notes_on_the_results": {"notes": ["Every transition is moved up by 1.57 eV, which makes the least direct gap 5.19 eV, as in HSE06. The band gap in HSE06 is 5.04 eV, and without phonons nothing is absorbed between the two.", "The transition across r²SCAN's least direct gap, at A, is forbidden or nearly so: its Kane energy 2|p|²/m is under 0.01 eV. The first transition at that point whose mean Kane energy is 1 eV or more lies 0.92 eV higher.", "Direct absorption that is under 1 per μm, but can still matter in a thick piece, begins at the least direct gap of 5.19 eV.", "Some polarisation reaches 1 per μm at 5.29 eV, and at 5.67 eV all of them do, a spread of 0.39 eV. By axis, it is first reached at 5.67 eV across c and 5.29 eV along c. In between, the strongest absorption falls back to 0.71 per μm, at 5.40 eV.", "Up to 12 eV, the mean ε₂, smoothed by 0.1 eV, has a peak of 7.1 at 9.3 eV.", "Spin–orbit coupling, which is left out, narrows the least direct gap by 0.47 eV, and may move the onsets by as much."]}, "run_times": {"this_property": ["HSE06 single point with band energies (15 atoms, 18 k-points, bands at 3 k-points): 31 s on 16 vCPUs (AMD EPYC).", "r²SCAN single point with independent-particle optics (15 atoms, 100 k-points, 149 bands, k·p interpolation between the k-points): 36 s on 4 vCPUs (AMD EPYC).", "r²SCAN single point with independent-particle optics (15 atoms, 100 k-points, 1 k-point for the optics, 67 empty bands): 11 s on 4 vCPUs (AMD EPYC).", "Together these used 11 vCPU-minutes."]}}